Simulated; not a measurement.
{"formula": "RbAuPSe2S", "space_group": "C2/m", "property": "band gap", "method": {"name": "HSE06, without phonons or spin–orbit coupling, but for the values that name the coupling", "program": "dft", "known_error": "In our tests on 150 semiconductors to which it gave 1 to 4 eV, HSE06 missed the measured gap by 0.3 eV on average, and was up to about 1 eV too narrow in ionic ones."}, "notes": ["HSE06's band edges were sought on its k-mesh, at points where the ground state's bands lie at or near their edges, and where its own levels pointed to a narrower gap. So a place that symmetry doesn't fix is usually taken from those bands, and is only rough.", "The change that spin–orbit coupling makes to the gap is from HSE06 made self-consistent with it.", "Coordinates of k are in the reciprocal axes of the conventional cell."], "structure": {"cell": {"a": 12.181, "b": 7.193, "c": 8.1, "beta": 114.34}, "sites": [["Rb", "4i", 0.2019, 0, 0.7566], ["Au", "4g", 0, 0.2364, 0], ["P", "4i", 0.476, 0, 0.3495], ["Se", "8j", 0.0737, 0.2451, 0.3261], ["S", "4i", 0.2988, 0, 0.2124]], "relaxed_in": "r²SCAN+rVV10", "starting_structure": "a calculated one from the Open Quantum Materials Database"}, "values": {"band_gap_eV": 1.93, "gap_type": "indirect", "valence_top_at": "near k = (0.38, 0, −0.23)", "conduction_bottom_at": "near k = (0.3, 0, −0.5)", "least_direct_gap_eV": 2.04, "least_direct_gap_at": "near k = (0.33, 0, −0.43)", "band_gap_with_spin_orbit_eV": 1.9, "least_direct_gap_with_spin_orbit_eV": 2.01}, "ground_state": {"method": "r²SCAN+rVV10", "program": "dft", "energy_above_hull_meV_per_atom": 1, "band_gap_eV": 1.37, "band_gap_with_spin_orbit_eV": 1.34, "magnetic_order": "none"}, "notes_on_the_results": {"notes": ["At their nearest, the two edges' k-points lie 0.25 Å⁻¹ apart."]}, "run_times": {"this_property": ["HSE06 single point with band energies, 2 runs (12 atoms): 16 s (16 k-points, bands at 3 k-points) and 18 s (48 k-points, bands at 6 k-points) on 16 vCPUs (AMD EPYC).", "HSE06+SOC single point with band energies (12 atoms, 16 k-points, bands at 3 k-points): 74 s on 32 vCPUs (Intel Xeon).", "Together these used 49 vCPU-minutes."]}}